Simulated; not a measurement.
{"formula": "CrPt2Au", "space_group": "P4/mmm", "property": "electric field gradients and quadrupole couplings", "method": {"name": "r²SCAN", "program": "dft", "known_error": "These runs use the DFT code's usual PAW data, as the ground state did."}, "notes": ["The gradients are for atoms at rest. Vzz is the tensor's principal value of largest size. A coupling is the size of eQVzz/h, for the isotope's tabulated quadrupole moment Q (Stone, IAEA, INDC(NDS)-0833, 2021).", "Spin–orbit coupling is left out, which can move the gradients at and beside Pt and Au. In our tests it moved some heavy elements' by next to nothing, and Bi's in Bi₂Se₃ by over half.", "We haven't compared a gradient at Pt with measurement, so the known error doesn't cover it.", "The gradients are those of the magnetic state, whose order, uneven filling of the orbitals or slight distortion can give a site a gradient or an asymmetry that the structure's symmetry forbids. Where it makes a site's atoms differ, the largest is given. An NQR line leaves out the hyperfine field of that order, which would split it.", "The remaining notes are on the crystal's structure and ground state.", "r²SCAN puts the magnetic metals Cr, Fe and Co too low in energy beside many of their compounds, so one that has been made can seem unstable, most of all where that element is among its competing phases.", "r²SCAN can give a metal moments that are too large, or that the real one lacks, and can choose the wrong order."], "caution": "Some of these results are doubtful; see the notes after them.", "values": {"sites": {"Cr": {"Vzz_1e21_V_per_m2": 1.24, "asymmetry": 0.0, "isotope": "53Cr", "quadrupole_coupling_size_MHz": 4.51, "highest_NQR_line_MHz": 2.26}, "Pt": {"Vzz_1e21_V_per_m2": -6.71, "asymmetry": 0.04}, "Au": {"Vzz_1e21_V_per_m2": -7.34, "asymmetry": 0.0, "Vzz_axis": "along c", "isotope": "197Au", "quadrupole_coupling_size_MHz": 97.1, "highest_NQR_line_MHz": 48.5}}}, "structure": {"cell": {"a": 3.97, "c": 3.92}, "sites": [["Cr", "1a", 0, 0, 0], ["Pt", "2e", 0, 0.5, 0.5], ["Au", "1c", 0.5, 0.5, 0]], "relaxed_in": "r²SCAN", "starting_structure": "a calculated one from the Alexandria database"}, "ground_state": {"method": "r²SCAN", "program": "dft", "energy_above_hull_meV_per_atom": 87, "magnetic_order": "ferromagnetic"}, "notes_on_the_results": {"notes": ["By Löwdin's projections in the DFT code, Au's d orbitals hold 9.64 electrons, and dxy + dx²−y² − (dxz + dyz)/2 − dz² is +0.01, with z along the axis of Vzz. These counts move charge from anions to cations, so they compare only between sites with like neighbours, and to about 0.03 electron. A positive imbalance makes Vzz more positive, but uneven p orbitals, which aren't counted, often outweigh it.", "The gradient at Pt is what is left of large parts that cancel.", "The gradient at Au is less sure than the known error says. Those of linear gold(I) were 11 to 38% too small, and those of square-planar gold(III) up to 1.9 mm/s off, most of all where the measured one is near zero.", "At Cr and Pt, a coarser mesh of k-points may change the gradient by up to a quarter, or by 0.04 × 10²¹ V/m² where it is small."]}, "run_times": {"this_property": ["r²SCAN single point with electric field gradients (4 atoms, 15,680 k-points, spin-polarised): 51 s on 16 vCPUs (Intel Xeon).", "r²SCAN single point with electric field gradients on a coarser k-mesh as a check, 3 runs (4 atoms, 6,300 k-points, spin-polarised): 87 s to 2.4 min each on 4 vCPUs (Intel Xeon), summing to 6.2 min.", "r²SCAN search for the lowest filling of the orbitals with electric field gradients on a coarser k-mesh as a check (4 atoms, 6,300 k-points, spin-polarised): 84 s on 4 vCPUs (Intel Xeon).", "r²SCAN single point (4 atoms, 3,456 k-points, spin-polarised): 1.7 min on 4 vCPUs (Intel Xeon).", "Together these used 51 vCPU-minutes."]}}